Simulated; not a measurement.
{"formula": "Ba(BrO3)2·H2O", "space_group": "C2/c", "property": "Seebeck coefficient against doping and temperature", "of": {"carriers": "electrons"}, "method": {"name": "Boltzmann equation at a constant relaxation time, on HSE06's bands with spin–orbit coupling, as our own script fitted them to its levels and r²SCAN's", "program": "The DFT code and BoltzTraP2 26.3.1", "known_error": "In our only tests with gaps over 1 eV in r²SCAN, on three oxides and TiCoSb, whose gaps reach 2.2 eV, it fell short of all 14 measured coefficients, typically by a third."}, "notes": ["BoltzTraP2 interpolated the bands from 190 k-points that symmetry leaves distinct, and misses further points near the edges by about 1 meV.", "Each mass is that of one parabolic band with as many electrons and the same conductivity or Seebeck coefficient.", "While one sign of carrier conducts, the coefficient depends on how the relaxation time changes with energy, and not on its length. The second set of values has scattering in proportion to the density of states, which in doped crystals missed measurements by more, nearly always falling short, and sometimes had the wrong sign.", "The highest power factor is sought among the dopings of 10¹⁷ to 10²¹ per cm³ that give the coefficient the carriers' own sign, and leave the Fermi level within 0.5 eV of the gap.", "Doping only moves the Fermi level in the static crystal's bands, which is crude at 10²¹ per cm³. Phonon drag and polarons are left out, and whether the crystal can be so doped or so heated isn't calculated.", "The remaining notes are on the crystal's structure and ground state.", "The gap in r²SCAN is typically 20 to 30% too narrow, by our tests."], "caution": "Some of these results are doubtful; see the notes after them.", "values": {"net_doping_per_cm3": [1e+18, 1e+19, 1e+20, 1e+21], "seebeck_coefficient_microvolt_per_K": {"300 K": [-628, -430, -238, -76], "600 K": [-707, -509, -312, -123], "900 K": [-745, -546, -348, -154]}, "seebeck_coefficient_with_scattering_by_density_of_states_microvolt_per_K": {"300 K": [-566, -369, -184, -60], "600 K": [-671, -474, -280, -114], "900 K": [-720, -522, -325, -137]}, "seebeck_coefficient_by_axis_microvolt_per_K": {"best conducting": {"300 K": [-640, -442, -250, -89], "600 K": [-722, -523, -326, -135], "900 K": [-756, -558, -359, -161]}, "second": {"300 K": [-614, -416, -223, -46], "600 K": [-679, -480, -282, -88], "900 K": [-716, -518, -320, -128]}, "third": {"300 K": [-568, -370, -174, -15], "600 K": [-639, -441, -244, -69], "900 K": [-704, -506, -311, -150]}}, "conductivity_over_relaxation_time_1e18_per_ohm_m_s": {"300 K": [0.02, 0.2, 1.9, 16], "600 K": [0.017, 0.17, 1.6, 15], "900 K": [0.015, 0.14, 1.4, 13]}, "conductivity_over_relaxation_time_by_axis_1e18_per_ohm_m_s": {"best conducting": {"300 K": [0.036, 0.36, 3.6, 34], "600 K": [0.034, 0.34, 3.4, 33], "900 K": [0.032, 0.32, 3.1, 30]}, "second": {"300 K": [0.02, 0.2, 1.9, 13], "600 K": [0.015, 0.14, 1.4, 10], "900 K": [0.011, 0.11, 1.1, 8.4]}, "third": {"300 K": [0.0028, 0.028, 0.24, 0.8], "600 K": [0.0014, 0.014, 0.13, 0.67], "900 K": [0.00092, 0.0092, 0.088, 0.61]}}, "fermi_level_above_the_conduction_band_bottom_eV": {"300 K": [-0.12, -0.06, 0.0, 0.11], "600 K": [-0.31, -0.19, -0.06, 0.09], "900 K": [-0.51, -0.33, -0.15, 0.06]}, "conductivity_mass_in_electron_masses": {"300 K": [1.4, 1.4, 1.5, 1.8], "600 K": [1.7, 1.7, 1.7, 1.9], "900 K": [1.9, 1.9, 2.0, 2.2]}, "seebeck_mass_in_electron_masses": {"300 K": [2.8, 2.8, 2.9, 2.6], "600 K": [2.6, 2.6, 2.6, 2.3], "900 K": [2.3, 2.3, 2.3, 2.1]}, "highest_power_factor_over_relaxation_time_1e10_W_per_m_K2_s": {"300 K": 13, "600 K": 25, "900 K": 32}, "doping_at_that_power_factor_per_cm3": {"300 K": 3e+20, "600 K": 5e+20, "900 K": 7e+20}, "seebeck_coefficient_at_that_power_factor_microvolt_per_K": {"300 K": -154, "600 K": -172, "900 K": -182}, "gap_of_these_bands_eV": 6.01}, "structure": {"cell": {"a": 12.872, "b": 7.937, "c": 9.061, "beta": 131.64}, "sites": [["Ba", "4e", 0, 0.1404, 0.25], ["H", "8f", 0.0373, 0.2703, 0.8631], ["Br", "8f", 0.1909, 0.4716, 0.6916], ["O", "4e", 0, 0.8003, 0.25], ["O", "8f", 0.1011, 0.3485, 0.105], ["O", "8f", 0.1459, 0.0313, 0.6319], ["O", "8f", 0.189, 0.408, 0.5148]], "relaxed_in": "r²SCAN", "starting_structure": "a measured one from the Crystallography Open Database"}, "ground_state": {"method": "r²SCAN", "program": "dft", "energy_above_hull_meV_per_atom": 98, "magnetic_order": "none"}, "notes_on_the_results": {"notes": ["The bands are r²SCAN's, corrected by a fit to HSE06's own levels at 49 k-points. Near the edges the fit misses a point that is left out of it by about 9 meV, on average.", "The bands have a gap of 6.01 eV, against a gap of 4.81 eV in r²SCAN with spin–orbit coupling.", "Within 0.3 eV of their bottom, the conduction bands have minima at the zone-boundary point k = (0.5, 0.5, 0) (2 valleys). Here k is in the reciprocal axes of the conventional cell. Near the valence band's top the fit misses one of HSE06's own levels by 45 meV. Valleys with a barrier of under 15 meV between them count as one.", "The values without an axis are for grains of all orientations side by side. In so low a symmetry the axes are the conductivity's principal ones, which are found anew at each doping and temperature. It can conduct under 5% as well along the third as it does at best, so the coefficient there is of little use."]}, "run_times": {"this_property": ["r²SCAN+SOC single point with band energies, 4 runs (24 atoms, 3×3×3 k-mesh): from 8 s (bands at 7 k-points) to 71 s (bands at 100 k-points) on 16 vCPUs, summing to 2.7 min.", "Gaussian-process model of a hybrid's correction to the bands, 4 runs: 2 s each on 4 vCPUs (AMD EPYC), summing to 8 s.", "HSE06+SOC single point with band energies, 4 runs (24 atoms, 16 k-points, light settings): from 88 s (bands at 9 k-points) to 2.1 min (bands at 12 k-points) on 32 vCPUs (Intel Xeon), summing to 6.8 min.", "BoltzTraP2, band interpolation and Boltzmann transport (24 atoms, 25 bands, 190 irreducible k-points): 7 s on 4 vCPUs (AMD EPYC).", "BoltzTraP2, band interpolation and search for valleys (24 atoms, 25 bands, 190 irreducible k-points): 2 s on 4 vCPUs (AMD EPYC).", "Together these used 4.4 vCPU-hours."]}}